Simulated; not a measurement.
{"formula": "NbCrB", "space_group": "Pnma", "property": "plasma frequency and Fermi velocity", "method": {"name": "r²SCAN", "program": "The DFT code and BoltzTraP2 26.3.1", "known_error": "In our tests on 28 metals, its plasma frequencies missed the measured ones by 13% in the median and were mostly too high, most of all in the magnets Fe and FeSn, at 1.7 and 2.6 times the measured."}, "notes": ["BoltzTraP2 interpolated the bands from 630 irreducible k-points. The sums over the Fermi surface are at 300 K, without spin–orbit coupling. The plasma frequency is Drude's, unscreened. All electrons are taken to have one mean free path λ, which isn't calculated. Correlations that make electrons heavier are left out.", "The remaining notes are on the crystal's structure and ground state.", "r²SCAN puts the magnetic metals Cr, Fe and Co too low in energy beside many of their compounds, so one that has been made can seem unstable, most of all where that element is among its competing phases."], "values": {"plasma_frequency_eV": 3.24, "rms_fermi_velocity_1e5_m_per_s": 3.36, "resistivity_times_mean_free_path_1e-16_ohm_m2": 16.9, "lowest_plasma_frequency_eV": 2.74, "highest_plasma_frequency_eV": 3.53, "resistivity_times_mean_free_path_along_best_axis_1e-16_ohm_m2": 14.3, "resistivity_times_mean_free_path_along_worst_axis_1e-16_ohm_m2": 22.3}, "structure": {"cell": {"a": 6.016, "b": 3.14, "c": 7.269}, "sites": [["Nb", "4c", 0.0374, 0.25, 0.1711], ["Cr", "4c", 0.1323, 0.25, 0.5561], ["B", "4c", 0.2622, 0.25, 0.8629]], "relaxed_in": "r²SCAN", "starting_structure": "a calculated one from the Open Quantum Materials Database"}, "ground_state": {"method": "r²SCAN", "program": "dft", "energy_above_hull_meV_per_atom": 86, "magnetic_order": "none"}, "notes_on_the_results": {"notes": ["The plasma frequency is 3.53 eV along a, 3.38 along c and 2.74 along b, with a root mean square of 3.24. On their own k-mesh, these sums have 0.41 states per eV and atom at the Fermi level.", "The resistivity times λ is 14.3 × 10⁻¹⁶ Ω m² along a, 15.9 along c and 22.3 along b, with a harmonic mean of 16.9."]}, "run_times": {"this_property": ["r²SCAN single point with band energies, 5 runs (12 atoms, 320 k-points): from 8 s (bands at 105 k-points) to 14 s (bands at 320 k-points) on 16 vCPUs (AMD EPYC), summing to 58 s.", "BoltzTraP2, band interpolation and Boltzmann transport, 3 runs (12 atoms, 7 bands): from 3 s (105 irreducible k-points) to 6 s (630 irreducible k-points) on 4 vCPUs (AMD EPYC), summing to 12 s.", "Together these used 16 vCPU-minutes."]}}